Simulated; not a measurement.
{"formula": "GdMnSbO6", "space_group": "P312", "property": "electric field gradients and quadrupole couplings", "method": {"name": "r²SCAN+U (U = 1.7 eV on Mn)", "program": "dft", "known_error": "In our tests on 74 crystals, none a known magnet or with a U, 83 quadrupole couplings lay typically 10% from the measured ones, but small ones can be far off, and in four salts with nearly degenerate d orbitals Fe's Mössbauer splittings were mostly 1.6 to 3 times too large."}, "notes": ["The gradients are for atoms at rest. Vzz is the tensor's principal value of largest size. A coupling is the size of eQVzz/h, for the isotope's tabulated quadrupole moment Q (Stone, IAEA, INDC(NDS)-0833, 2021).", "Spin–orbit coupling is left out, which can move the gradients at and beside Gd and Sb. In our tests it moved some heavy elements' by next to nothing, and Bi's in Bi₂Se₃ by over half.", "The gradient at Gd is less sure than the known error says: in our tests on three metals, Gd's was 0.4 to 1.6 times the measured one.", "The gradients are those of the magnetic state, whose order, uneven filling of the orbitals or slight distortion can give a site a gradient or an asymmetry that the structure's symmetry forbids. Where it makes a site's atoms differ, the largest is given. An NQR line leaves out the hyperfine field of that order, which would split it.", "The remaining notes are on the crystal's structure and ground state.", "In our tests on oxides, the gap in r²SCAN with a U missed measured ones by 0.5 eV on average, and was about as often too wide as too narrow.", "r²SCAN+U can choose the wrong magnetic order, or give one to a crystal that really has none."], "values": {"sites": {"Gd": {"Vzz_1e21_V_per_m2": -9.35, "asymmetry": 0.01, "isotope": "155Gd", "quadrupole_coupling_size_MHz": 287, "highest_NQR_line_MHz": 144}, "Mn": {"Vzz_1e21_V_per_m2": 0.35, "asymmetry": 0.09, "isotope": "55Mn", "quadrupole_coupling_size_MHz": 2.8, "highest_NQR_line_MHz": 0.838}, "Sb": {"Vzz_1e21_V_per_m2": 4.33, "asymmetry": 0.01, "Vzz_axis": "along c", "isotope": "121Sb", "quadrupole_coupling_size_MHz": 56.9, "highest_NQR_line_MHz": 17.1}, "O": {"Vzz_1e21_V_per_m2": -8.11, "asymmetry": 0.61, "isotope": "17O", "quadrupole_coupling_size_MHz": 5.02, "highest_NQR_line_MHz": 1.42}}}, "structure": {"cell": {"a": 5.093, "c": 4.969}, "sites": [["Gd", "1a", 0, 0, 0], ["Mn", "1d", "1/3", "2/3", 0.5], ["Sb", "1f", "2/3", "1/3", 0.5], ["O", "6l", 0.0108, 0.3714, 0.2841]], "relaxed_in": "r²SCAN+U (U = 1.7 eV on Mn)", "starting_structure": "a guess, made by putting other elements into another crystal's structure, and relaxing or resizing it with learned potentials"}, "ground_state": {"method": "r²SCAN+U", "program": "dft", "energy_above_hull_meV_per_atom": 0, "magnetic_order": "antiferromagnetic"}, "notes_on_the_results": {"notes": ["By Löwdin's projections, Sb's p orbital along the axis of Vzz holds 0.58 electrons, and the two across it 0.60 each on average. These counts move charge from anions to cations, so they compare only between sites with like neighbours, and to about 0.03 electron. In our tests an imbalance of under 0.2 electron followed the gradient poorly."]}, "run_times": {"this_property": ["r²SCAN+U single point with electric field gradients (18 atoms, 256 k-points, spin-polarised): 56 s on 16 vCPUs (AMD EPYC).", "r²SCAN+U single point (18 atoms, 256 k-points, spin-polarised): 1.7 min on 16 vCPUs (Intel Xeon).", "Together these used 43 vCPU-minutes."]}}